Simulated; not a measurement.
{"formula": "MnSe2O5", "space_group": "C2/c", "property": "surface energy and band edges", "of": {"face": "(1 1 0)", "termination": "Se, with O at 0.43 Å beneath it as cut"}, "method": {"name": "r²SCAN+U (U = 1.7 eV on Mn) on a slab, with HSE06 for the band edges that are marked so", "program": "dft", "known_error": "Magnets with a gap are untested, and on ten faces of other crystals ionisation energies were on average 0.8 eV too low in r²SCAN and 0.4 eV off in HSE06, and up to 1.7 and 1.1 too low. No slab in those tests had a U."}, "notes": ["The slab was started in the crystal's magnetic order, and no other was tried at the face.", "The moments are sizes, for each element's outermost atoms, however deep those lie. Each is within a sphere whose radius is about 0.4 of its atom's shortest bond, so a change in that bond at the face changes the value by that alone.", "The cut parts a slightly buckled plane of atoms, and a face that ends in the whole plane can have very different values.", "The cut breaks 10.4 Se–O (1.66 to 1.83 Å) bonds per nm², for the two new faces together.", "With a U, the d or f electrons at a face may have several states, and no other was sought.", "The slab is bare and stoichiometric. A learned potential (PET-OMat) chose its cut and starting positions, from which r²SCAN+U relaxed it, with its middle held. A reconstruction may have been missed.", "The remaining notes are on the crystal's structure and ground state.", "In our tests on oxides of divalent Mn or Ni, the gap in r²SCAN with a U was mostly too narrow, by up to 1.8 eV.", "r²SCAN+U can choose the wrong magnetic order, or give one to a crystal that really has none."], "values": {"surface_energy_J_per_m2": 0.29, "ionisation_energy_eV": 5.31, "electron_affinity_eV": 2.55, "ionisation_energy_hse06_eV": 5.85, "electron_affinity_hse06_eV": 2.14, "gap_at_face_eV": 2.76, "tensile_surface_stress_averaged_over_directions_N_per_m": 1.1, "outer_atoms_move_out_from_slab_middle_A": {"Se": -0.23}, "moment_within_spheres_of_topmost_atoms_μB": {"Mn": 4.21}, "their_moment_within_spheres_in_the_crystal_μB": {"Mn": 4.26}}, "structure": {"cell": {"a": 8.039, "b": 10.951, "c": 5.881, "beta": 118.28}, "sites": [["Mn", "4e", 0, 0.0815, 0.25], ["Se", "8f", 0.1492, 0.3577, 0.1217], ["O", "4e", 0, 0.4203, 0.25], ["O", "8f", 0.154, 0.0663, 0.6712], ["O", "8f", 0.1901, 0.2146, 0.2282]], "relaxed_in": "r²SCAN+U (U = 1.7 eV on Mn)", "starting_structure": "a calculated one from the Materials Project", "slab": {"atoms": 96, "thickness_A": 17.8, "surface_cell": {"a": 5.88, "b": 13.2, "gamma": 81.0}}}, "ground_state": {"method": "r²SCAN+U", "program": "dft", "energy_above_hull_meV_per_atom": 0, "magnetic_order": "antiferromagnetic"}, "notes_on_the_results": {"notes": ["Relaxing forms new Se–O bonds of 1.66 Å in place of severed ones."]}, "run_times": {"this_property": ["The learned potential PET-OMat, first guess at the structure, which DFT may not use (32 atoms): 9 s on 4 vCPUs (AMD EPYC).", "The learned potential PET-OMat, screening and relaxations of candidate slabs, 4 runs: from 2.9 min (at most 96 atoms, 1 face) to 8.4 min (at most 200 atoms, 4 faces) on 16 vCPUs (AMD EPYC), summing to 22 min.", "r²SCAN+U relaxation in a fixed cell, 6 runs (spin-polarised, cell with vacuum): from 65 s (64 atoms, 4 k-points, 6 steps) to 3.0 min (128 atoms, 6 k-points, 5 steps) on 16 vCPUs (AMD EPYC), summing to 13 min.", "r²SCAN+U single point, 12 runs (spin-polarised): from 14 s (32 atoms, 30 k-points) to 2.4 min (128 atoms, 6 k-points, cell with vacuum) on 16 vCPUs (AMD EPYC), summing to 11 min.", "r²SCAN+U single point with band energies, 4 runs (spin-polarised): from 11 s (32 atoms, 18 k-points, bands at 1 k-point) to 5.2 min (128 atoms, 6 k-points, bands at 17 k-points, cell with vacuum) on 16 vCPUs (AMD EPYC), summing to 13 min.", "HSE06 single point with band energies (32 atoms, 18 k-points, bands at 4 k-points, spin-polarised): 1.7 min on 16 vCPUs (AMD EPYC).", "HSE06 single point, 3 runs (spin-polarised, cell with vacuum): from 2.1 min (64 atoms, 3 k-points) to 3.3 min (96 atoms, 2 k-points) on 16 vCPUs (AMD EPYC), summing to 8.7 min.", "Together these used 18 vCPU-hours.", "These runs were for 3 cuts of its faces together."]}}